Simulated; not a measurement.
{"formula": "Sr2Mg17", "space_group": "P6_3/mmc", "property": "surface energy and work function", "of": {"face": "(1 0 -1 0)", "terminations": ["half a plane of Mg, with 2 Mg at 1.15 Å beneath it as cut", "half a plane of Mg, with SrMg6 at 1.51 Å beneath it as cut"]}, "method": {"name": "r²SCAN on a slab", "program": "dft", "known_error": "In our r²SCAN tests, work functions were 0.2 eV too low on average and up to 0.7 (37 faces of 16 crystals), and five elements' mean surface energies within 21% of measurement; compounds' are untested."}, "notes": ["The surface stress is rough: in our test on one face of a metal, it went from 0.8 to 1.9 N/m with the mesh and the thickness.", "The cut leaves half of one plane on each side, and a face that ends in a whole plane can have very different values.", "The cut breaks 24.1 Mg–Mg (3.04 to 3.46 Å) and 16.7 Sr–Mg (3.67 to 4.09 Å) bonds per nm², for the two new faces together.", "The slab's two sides differ, so its energy and stress are their means, and any pair of numbers is in the order of the terminations.", "The slab is bare and stoichiometric. A learned potential (PET-OMat) chose its cut and starting positions, from which r²SCAN relaxed it, with its middle held. A reconstruction may have been missed, and no other thickness was tried."], "structure": {"cell": {"a": 10.482, "c": 10.283}, "sites": [["Sr", "2b", 0, 0, 0.25], ["Sr", "2c", "1/3", "2/3", 0.25], ["Mg", "4f", "1/3", "2/3", 0.6026], ["Mg", "6g", 0.5, 0, 0], ["Mg", "12j", 0.3683, 0.0389, 0.25], ["Mg", "12k", 0.1656, 0.3312, 0.0201]], "relaxed_in": "r²SCAN", "starting_structure": "a measured one from the Crystallography Open Database", "slab": {"atoms": 76, "thickness_A": 18.2, "surface_cell": {"a": 10.28, "b": 10.48, "gamma": 90.0}}}, "values": {"mean_surface_energy_J_per_m2": 0.78, "work_function_eV": [3.47, 3.51], "mean_tensile_surface_stress_averaged_over_directions_N_per_m": 0.3, "outer_atoms_move_out_from_slab_middle_A": [{"Mg": -0.2}, {"Mg": -0.14}]}, "ground_state": {"method": "r²SCAN", "program": "dft", "energy_above_hull_meV_per_atom": 0, "magnetic_order": "none"}, "notes_on_the_results": {"notes": ["Another cut of this face gives 0.76 J/m², as the mean of its two sides.", "Another cut of this face gives 0.8 J/m²."]}, "run_times": {"this_property": ["The learned potential PET-OMat, first guess at the structure, which DFT may not use (38 atoms): 11 s on 4 vCPUs (AMD EPYC).", "The learned potential PET-OMat, screening and relaxations of candidate slabs, 4 runs: from 93 s (at most 112 atoms, 1 face) to 5.6 min (at most 200 atoms, 8 faces) on 16 vCPUs (AMD EPYC), summing to 12 min.", "r²SCAN relaxation in a fixed cell, 7 runs (16 k-points, cell with vacuum, 4 steps): from 28 s (38 atoms) to 2.2 min (76 atoms) on 16 vCPUs (AMD EPYC), summing to 10 min.", "r²SCAN single point, 10 runs: from 31 s (38 atoms, 36 k-points, cell with vacuum) to 2.2 min (38 atoms, 360 k-points) on 16 vCPUs (AMD EPYC), summing to 15 min.", "Together these used 10 vCPU-hours.", "These runs were for 7 cuts of its faces together."]}}